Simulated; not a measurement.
{"formula": "Rb4Y3PuTe8", "space_group": "R-3m", "property": "relaxed structure and formation energy", "method": {"name": "r²SCAN+rVV10", "program": "dft", "known_error": "On compounds of Pa to Cm in our tests, with or without rVV10, it missed over 50 measured formation enthalpies by 0.07 to 0.08 eV per atom and 147 volumes by 2.2% on average."}, "notes": ["A learned potential took the relaxation's first steps, and DFT finished it. No distortion of lower symmetry was looked for, except any that an order of spins or orbitals brings, so the crystal may be unstable against one.", "The values with spin–orbit coupling rest on a further run, with no atom moved and the spins started along c. All the others leave it out. With Pa to Cm we haven't tested the coupling's effect on the formation energy against measurement, and it can differ much between functionals and between programs.", "The hull is built from a list of measured and predicted phases of these elements, in the same method. Most of those were relaxed by a learned potential and then loosely by DFT, which in a few left the potential's cell as it was.", "In our tests the cohesive energies of 22 transition metals missed by 0.4 eV per atom on average, and a compound carries its elements' errors in proportion.", "In our tests the cohesive energies of Th to Cm missed by up to 1 eV per atom.", "The density takes Pu's mass number as 244.", "A label such as Rb1 counts that element's sites, in the structure's order.", "The formation energy is relative to bcc Rb, hcp Y (ferromagnetic in r²SCAN+rVV10, unlike the real metal; the moments lower that metal by about 40 meV per Y atom), distorted δ-Pu (not its usual form, antiferromagnetic in r²SCAN+rVV10, unlike the real metal) and trigonal Te.", "Our list of phases has no other structure of this formula, so none was compared.", "A partly filled 5f shell has several states in r²SCAN, and a calculation can end in one that is up to 0.1 eV per atom above the lowest, with another gap and another ranking of the magnetic orders.", "The moments on plutonium are the spins alone, without the orbital moment, which opposes the spin and is usually as large or larger. The real moments on plutonium, and their order, may be quite different, or they may vanish. With five 5f electrons plutonium's real moment is about 1 μB at most, and with six it is zero, so a larger spin here doesn't mean a larger real moment.", "Plutonium has no stable isotope, so this crystal is radioactive.", "With moments on an open 5f shell, the gap in r²SCAN+rVV10 was typically one to two thirds of HSE06's in our tests, both without spin–orbit coupling, which may narrow them.", "r²SCAN+rVV10 can choose the wrong magnetic order, or give one to a crystal that really has none."], "caution": "Some of these results are doubtful; see the notes after them.", "structure": {"cell": {"a": 9.043, "c": 25.248}, "sites": [["Rb", "3a", 0, 0, 0], ["Rb", "9e", 0.5, 0, 0], ["Y", "9d", 0.5, 0, 0.5], ["Pu", "3b", 0, 0, 0.5], ["Te", "6c", 0, 0, 0.2339], ["Te", "18h", 0.1643, 0.8357, 0.0991]], "relaxed_in": "r²SCAN+rVV10", "before_relaxation": {"source": "a calculated one from the Alexandria database", "space_group": "R-3m", "cell": {"a": 9.11, "c": 25.62}, "sites": [["Rb", "3a", 0, 0, 0], ["Rb", "9e", 0.5, 0, 0], ["Y", "9d", 0.5, 0, 0.5], ["Pu", "3b", 0, 0, 0.5], ["Te", "6c", 0, 0, 0.2332], ["Te", "18h", 0.1647, 0.8353, 0.1002]]}}, "values": {"formation_energy_eV_per_atom": -1.608, "energy_above_hull_meV_per_atom": 0, "cohesive_energy_eV_per_atom": 4.11, "band_gap_eV": 0.86, "density_g_per_cm3": 5.22, "volume_Å3_per_atom": 37.25, "magnetic_order": "antiferromagnetic", "kind_of_order_is_decided_in_this_method": false, "net_moment_μB_per_formula_unit": 0.0, "formation_energy_with_spin_orbit_eV_per_atom": -1.595, "band_gap_with_spin_orbit_eV": 0.79, "dimensions_of_bonding": 3, "is_polar": false, "nearest_neighbours_Å": {"Y–Te": 3.1, "Pu–Te": 3.15, "Rb–Te": 3.59}, "neighbours": {"Rb1": "6 Te at 3.59 Å [RbTe₆ octahedron, angles 77 to 103°]", "Rb2": "6 Te (2 at 3.62 and 4 at 3.63 Å) [RbTe₆ octahedron, angles 77 to 103°]", "Y": "6 Te (4 at 3.10 and 2 at 3.11 Å) [YTe₆ octahedron, angles 87 to 93°]", "Pu": "6 Te at 3.15 Å [PuTe₆ octahedron, angles 87 to 93°]", "Te1": "3 Y at 3.11 Å and 3 Rb at 3.62 Å", "Te2": "2 Y at 3.10 Å, 1 Pu at 3.15 Å and 3 Rb (1 at 3.59 and 2 at 3.63 Å)"}, "lowest_mixture_of_other_formulas": [{"formula": "RbYTe2", "space_group": "R-3m", "share_of_atoms": 0.75, "formation_energy_eV_per_atom": -1.66, "structure_is_by_analogy": true}, {"formula": "RbPuTe2", "space_group": "R-3m", "share_of_atoms": 0.25, "formation_energy_eV_per_atom": -1.453, "structure_is_by_analogy": true}], "energy_above_that_mixture_meV_per_atom": 0}, "notes_on_the_results": {"notes": ["Through its 6 Te, Y shares edges with 4 Y and 2 Pu. Through its 6 Te, Pu shares edges with 6 Y. That count leaves out Rb.", "The magnetic order is undecided, since the lowest states are too close to rank with confidence.", "The gap depends on the order: in r²SCAN+rVV10 and on the same k-points, another state, with a net moment of 5.0 μB per formula unit, has a gap that is 0.17 eV narrower.", "In its magnetic order, a distortion strains the crystal by up to 0.3%, which is averaged out in the structure that is given.", "Whether the band gap is direct is left open, since the calculated cell, of 32 atoms, is nearly 8 copies of a smaller one, whose bands it folds together."]}, "run_times": {"relaxation_and_ground_state": ["The learned potential PET-OMat, first guess at the structure, which DFT may not use (16 atoms): 6 s on 4 vCPUs (Intel Xeon).", "r²SCAN+rVV10 single point (16 atoms, 16 k-points, spin-polarised): 54 s on 4 vCPUs (AMD EPYC).", "r²SCAN+rVV10 single point, 11 runs (spin-polarised): from 19 s (16 atoms, 50 k-points, light settings) to 1.8 min (32 atoms, 64 k-points, light settings) on 16 vCPUs, summing to 11 min.", "r²SCAN+rVV10 relaxation, 7 runs (spin-polarised): from 2.1 min (16 atoms, 432 k-points, 2 steps) to 5.5 min (32 atoms, 24 k-points, 5 steps) on 16 vCPUs, summing to 28 min.", "r²SCAN+rVV10 single point with band energies, 3 runs (32 atoms, spin-polarised): from 2.0 min (15 k-points, bands at 12 k-points) to 6.5 min (32 k-points, bands at 20 k-points) on 16 vCPUs, summing to 13 min.", "r²SCAN+rVV10+SOC single point with band energies (32 atoms, 15 k-points, bands at 12 k-points): 25 min on 16 vCPUs (AMD EPYC).", "Together these used 21 vCPU-hours."]}}